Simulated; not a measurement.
{"step": "AlCl2* → AlCl* + Cl*", "face": "Al₃Sc(111)", "about": "Part of a network of reactions for the thermal atomic layer deposition of Al3Sc on itself. The slab was cut from the crystal at rev-vdW-DF2's lattice (a = 4.094 Å), and is 7.3 Å thick, with its lowest 50% of atoms held and Al and Sc outermost. In rev-vdW-DF2 it had the lowest surface energy of 9 endings of 5 low-index faces that aren't polar, each in its smallest cell, at chemical potentials midway between those of the film's equilibria with its two neighbouring solids. In rev-vdW-DF2's tests of this slab with Cl, CO and an adatom, a finer k-mesh than the energies' moved an energy of adsorption by up to 0.03 eV (2.3%), a wider cell (where the site was the same) by 0.04 eV (2.8%), and more held layers by 0.11 eV (7.6%), where the percentages are of those energies' mean size.", "method": "Plane-wave PAW DFT in our DFT code. rev-vdW-DF2 made the structures and vibrations, from starts that learned potentials proposed, and r²SCAN+rVV10, optB88-vdW and RPBE are single points on those structures. optB88-vdW is close kin to rev-vdW-DF2, so their agreement shows little, and RPBE has no dispersion, so it binds large fragments too weakly. A star marks what is adsorbed. Each fragment is alone in its cell on a clean face, where a film that grows is crowded and rough. Energies are electronic, with no zero-point energy unless they say so. The slab is Al48Sc16, with its lowest 32 atoms held, in a cell of 1.16 nm² by 25 Å, with a dipole correction. Its k-mesh is 2×2 shifted for structures and 3×3 shifted for energies, which are extrapolated from a Gaussian smearing of 0.2 eV. Each energy had a search for lower electronic states. rev-vdW-DF2's also tested for a magnet, and the other methods have spin only where it found one. Wavenumbers are with the slab held still, so by the reduced mass the stretch of a bond to one of its atoms is too low, by up to about half where that atom is much the lighter. Reactants and products are each at their lowest found, and apart, from runs that aren't among those timed here. Atoms count as bonded within 1.22 times the sum of their covalent radii plus 0.1 Å, and hollows of different stacking aren't told apart.", "search": "The learned potential PET-MAD began 18 scans and 40 guesses with the bonds half made, and refined the lowest, which it also tried at 24 other places. Another learned potential climbed from 32 copies of the lowest tops. DFT tried 3 of the lowest paths, and a lower one may exist. Moves between sites and conformers are taken to be faster than the step. One calculator jumped between all these structures, which is the likely cause of any warning on its trajectory's energy.", "known_errors": ["Against 15 barriers of small molecules on Ru, Rh, Ir and NiAl, derived from measurements (three are those of functionals that match molecular beams, one of them RPBE), the mean absolute error was 0.41 eV (46% of the mean size) in rev-vdW-DF2, 0.50 (55%) in r²SCAN+rVV10, 0.35 (39%) in optB88-vdW and 0.16 (18%) in RPBE. On average rev-vdW-DF2 put the 7 from the gas 0.56 eV (77%) too low, the 5 splittings on the surface 0.29 eV (31%) too low and the 3 recombinations 0.28 eV (22%) too high. In rev-vdW-DF2, 29 differences between them of over 0.2 eV (0.87 on average) were 58% off, and 86% had the right sign. So rev-vdW-DF2 missed our pass mark (0.2 eV and 25%, with differences under 50% off and 85% right in sign). RPBE met it. Trends between faces are barely tested. No measured case had a halogen, a precursor or a large ligand, or was on Mo or a silicide.", "In all 26 whole reactions that were checked against tabulated enthalpies (of metal halides, carbonyls and RuO₄), all four methods put the way from the gaseous precursor to the film too far uphill, by a mean 1.6 to 1.9 eV a molecule (47% to 57% of the mean size). Their spread doesn't show this error, and how it's shared among the steps is unknown.", "A random 162 steps were searched again on PET-MAD alone, about three times as hard and from another seed. In rev-vdW-DF2 its top was over 0.1 eV lower (about 14% of a typical barrier) in 24, and that much higher in 11. Only 10 of the lower ones were converged saddles that lead to the products, and those were at most 0.5 eV lower.", "As a test of the program alone, VASP made r²SCAN+rVV10 single points on the same structures for 1099 steps of smaller fragments without spin. Its barriers differed from our DFT code's by a mean 0.004 eV (0.6% of their mean size), and by at most 0.03."], "outcome": "The top is a saddle that was converged on DFT's forces, with a negative curvature along its mode. DFT relaxations from its two sides gave the structures before and after it. Those could stop at 0.05 eV/Å, so either may be a shelf and no true minimum.", "top_above_the_reactants_eV": {"rev-vdW-DF2": 0.21, "r²SCAN+rVV10": 0.22, "optB88-vdW": 0.21, "RPBE": 0.17, "range": "0.05 eV, 25% of their mean size (0.01 eV without RPBE)"}, "reaction_energy_eV": {"rev-vdW-DF2": -0.07, "r²SCAN+rVV10": -0.12, "optB88-vdW": -0.04, "RPBE": -0.08, "range": "0.08 eV, of values near zero (0.08 eV without RPBE)", "signs": "agree"}, "rates": {"about": "By transition-state theory, at kT/h over the highest in free energy of the top and the two sides, with no tunnelling, diffusion or count of equivalent paths. Where two fragments meet, a constant is per site, and is to be multiplied by both coverages. The adsorbate's atoms vibrate harmonically on a rigid slab, with imaginary modes and those under 50 cm⁻¹ raised to that, which understates the entropy of what is loosely bound.", "°C": [200, 300, 400], "forward": {"rev-vdW-DF2_zero_point_change_to_the_top_eV": -0.01, "rev-vdW-DF2_prefactor_over_the_top_at_300_°C_per_s": "5.0e+12", "log10_rate_constant_per_s": {"rev-vdW-DF2": [10.6, 11.0, 11.3], "r²SCAN+rVV10": [10.5, 10.9, 11.2], "optB88-vdW": [10.6, 11.0, 11.3], "RPBE": [11.0, 11.3, 11.5], "range": [0.5, 0.4, 0.3], "range_without_RPBE": [0.1, 0.1, 0.1]}}, "backward": {"rev-vdW-DF2_zero_point_change_to_the_top_eV": -0.01, "rev-vdW-DF2_prefactor_over_the_top_at_300_°C_per_s": "4.1e+12", "log10_rate_constant_per_s": {"rev-vdW-DF2": [9.8, 10.3, 10.6], "r²SCAN+rVV10": [9.0, 9.6, 10.1], "optB88-vdW": [10.1, 10.5, 10.8], "RPBE": [10.0, 10.5, 10.8], "range": [1.1, 0.9, 0.7], "range_without_RPBE": [1.1, 0.9, 0.7]}}}, "in_rev-vdW-DF2": {"apart": {"AlCl2*": "Al to 2 Al and 1 Sc; Cl to 1 Sc", "AlCl*": "Al to 3 Al", "Cl*": "Cl to 1 Al and 1 Sc"}, "along_the_path": {"before": {"eV_against_the_top_on_the_structures_mesh": -0.24, "parting_Al1–Cl2_Å": 2.25, "bonded": "Al to 2 Al and 1 Sc; Cl to 1 Sc"}, "top": {"eV_against_the_top_on_the_structures_mesh": 0.0, "parting_Al1–Cl2_Å": 3.1, "bonded": "Al to 3 Al and 1 Sc; Cl to 1 Sc"}, "after": {"eV_against_the_top_on_the_structures_mesh": -0.25, "parting_Al1–Cl2_Å": 4.51, "bonded": "Al to 3 Al; Cl to 2 Al and 1 Sc"}}, "at_the_top": {"bonds_to_the_slab_Å": {"Al1–Al(s)": [2.59, 2.6, 2.77], "Al1–Sc(s)": [3.41], "Cl2–Sc(s)": [2.36]}, "own_bonds_Å": {"Al1–Cl3": 2.12}, "bader_charge_e": -0.77, "bader_charges_e": {"Al1": 0.72, "Cl2": -0.68, "Cl3": -0.8}, "work_function_eV": {"clean": 4.43, "with_it": 5.21}, "d_band_centre_of_the_bonded_atoms_when_clean_eV": 1.95, "largest_move_of_a_slab_atom_Å": 0.37, "wavenumbers_cm-1": "67i 37 41 54 89 154 172 268 525", "structure_Å": "Al1 0.00 0.00 1.82; Cl2 -2.64 -1.46 2.53; Cl3 0.40 0.24 3.88; Sc(s) -2.59 -1.48 0.17; Al(s) 0.30 -1.63 -0.17; Al(s) -1.26 1.10 -0.17; Al(s) 1.76 1.03 -0.06"}}, "run_times": ["a search for a fragment's poses with the learned potential PET-MAD (67 atoms): 422 s on 16 vCPUs (AMD EPYC).", "a search for a step's saddles with the learned potential PET-MAD (67 atoms): 402 s on 16 vCPUs (AMD EPYC).", "rev-vdW-DF2 search for a saddle and its ends in our DFT code, with the learned potential PET-MAD choosing the steps, 2 runs (67 atoms): 243 to 410 s each on 16 vCPUs (AMD EPYC).", "rev-vdW-DF2 relaxation of a slab in our DFT code (64 atoms): 17 s on 16 vCPUs (AMD EPYC).", "rev-vdW-DF2 single point on a slab in our DFT code, with a search for lower electronic states, 3 runs (64 to 67 atoms): 14 to 193 s each on 16 vCPUs (AMD EPYC).", "r²SCAN+rVV10 single point on a slab in our DFT code, with a search for lower electronic states, 2 runs (64 to 67 atoms): 59 to 121 s each on 16 vCPUs (AMD EPYC).", "optB88-vdW single point on a slab in our DFT code, with a search for lower electronic states, 2 runs (64 to 67 atoms): 23 to 42 s each on 16 vCPUs (AMD EPYC).", "RPBE single point on a slab in our DFT code, with a search for lower electronic states, 2 runs (64 to 67 atoms): 12 to 26 s each on 16 vCPUs (AMD EPYC).", "searches for saddles and their ends with a learned potential, and not DFT (67 atoms): 14 s on one shared H100.", "rev-vdW-DF2 force constants of an adsorbate by finite differences in our DFT code (67 atoms): 192 s on 16 vCPUs (AMD EPYC)."]}